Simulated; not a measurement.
{"formula": "Fe2(TeO3)Cl2", "space_group": "P2_1/m", "property": "band gap", "method": {"name": "HSE06, without phonons or spin–orbit coupling, but for the values that name the coupling", "program": "dft", "known_error": "In our tests on 44 magnetic insulators of 3d metals, HSE06 missed the measured gap, mostly an edge of absorption, by 0.7 eV on average, and was usually too wide."}, "notes": ["Whether the gap is direct is judged in the zone of the magnetic cell, which is twice as large as the crystal's primitive cell and folds its bands.", "Excitations within a partly filled d shell can absorb light far below this gap.", "That is with the moments along c, and is only an estimate, since a magnet's band edges may be other states in the two methods.", "The remaining notes are on the crystal's structure and ground state.", "r²SCAN+U+rVV10 can choose the wrong magnetic order, or give one to a crystal that really has none."], "structure": {"cell": {"a": 5.141, "b": 6.732, "c": 8.122, "beta": 105.84}, "sites": [["Fe", "2a", 0, 0, 0], ["Fe", "2e", 0.2677, 0.25, 0.7886], ["O", "2e", 0.2695, 0.25, 0.0784], ["O", "4f", 0.2447, 0.5406, 0.8417], ["Te", "2e", 0.6047, 0.25, 0.2567], ["Cl", "2e", 0.1644, 0.25, 0.4853], ["Cl", "2e", 0.7492, 0.25, 0.7822]], "relaxed_in": "r²SCAN+U+rVV10 (U = 2.5 eV on Fe)", "starting_structure": "a guess, made by putting other elements into another crystal's structure, and relaxing or resizing it with learned potentials"}, "values": {"band_gap_eV": 3.25, "gap_type": "direct", "least_direct_gap_eV": 3.25, "band_gap_with_spin_orbit_eV": 3.21, "sizes_of_the_largest_moments_within_atomic_spheres_μB": {"Fe": 3.42}}, "ground_state": {"method": "r²SCAN+U+rVV10", "program": "dft", "energy_above_hull_meV_per_atom": 5, "band_gap_eV": 2.68, "band_gap_with_spin_orbit_eV": 2.64, "magnetic_order": "antiferromagnetic"}, "notes_on_the_results": {"notes": ["The gap with spin–orbit coupling is HSE06's, less the 0.04 eV that the coupling takes from the gap in r²SCAN+U+rVV10 on this structure."]}, "run_times": {"this_property": ["HSE06 single point with band energies (32 atoms, 18 k-points, bands at 6 k-points, spin-polarised): 2.4 min on 32 vCPUs (Intel Xeon)."]}}